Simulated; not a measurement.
{"formula": "ZnMn2GeO6", "space_group": "R3", "property": "electric field gradients and quadrupole couplings", "method": {"name": "r²SCAN+U (U = 1.7 eV on Mn)", "program": "dft", "known_error": "In our tests on 74 crystals, none a known magnet or with a U, 83 quadrupole couplings lay typically 10% from the measured ones, but small ones can be far off, and in four salts with nearly degenerate d orbitals Fe's Mössbauer splittings were mostly 1.6 to 3 times too large."}, "notes": ["The gradients are for atoms at rest. Vzz is the tensor's principal value of largest size. A coupling is the size of eQVzz/h, for the isotope's tabulated quadrupole moment Q (Stone, IAEA, INDC(NDS)-0833, 2021). A site's number counts its element's sites in the structure's order.", "The gradients are those of the magnetic state, whose order, uneven filling of the orbitals or slight distortion can give a site a gradient or an asymmetry that the structure's symmetry forbids. Where it makes a site's atoms differ, the largest is given. An NQR line leaves out the hyperfine field of that order, which would split it.", "The remaining notes are on the crystal's structure and ground state.", "In our tests on oxides, the gap in r²SCAN with a U missed measured ones by 0.5 eV on average, and was about as often too wide as too narrow.", "r²SCAN+U can choose the wrong magnetic order, or give one to a crystal that really has none."], "structure": {"cell": {"a": 5.006, "c": 14.034}, "sites": [["Zn", "3a", 0, 0, 0], ["Mn", "3a", 0, 0, 0.2114], ["Mn", "3a", 0, 0, 0.7312], ["Ge", "3a", 0, 0, 0.5273], ["O", "9b", 0.0116, 0.3789, 0.7954], ["O", "9b", 0.043, 0.6917, 0.2806]], "relaxed_in": "r²SCAN+U (U = 1.7 eV on Mn)", "starting_structure": "a calculated one from the Alexandria database"}, "values": {"sites": {"Zn": {"Vzz_1e21_V_per_m2": 4.68, "asymmetry": 0.0, "isotope": "67Zn", "quadrupole_coupling_size_MHz": 13.8, "highest_NQR_line_MHz": 4.14}, "Mn1": {"Vzz_1e21_V_per_m2": 0.53, "asymmetry": 0.0, "Vzz_axis": "along c", "isotope": "55Mn", "quadrupole_coupling_size_MHz": 4.23, "highest_NQR_line_MHz": 1.27}, "Mn2": {"Vzz_1e21_V_per_m2": 0.85, "asymmetry": 0.0, "Vzz_axis": "along c", "isotope": "55Mn", "quadrupole_coupling_size_MHz": 6.78, "highest_NQR_line_MHz": 2.03}, "Ge": {"Vzz_1e21_V_per_m2": 1.73, "asymmetry": 0.0, "isotope": "73Ge", "quadrupole_coupling_size_MHz": 8.21, "highest_NQR_line_MHz": 1.37}, "O1": {"Vzz_1e21_V_per_m2": -7.39, "asymmetry": 0.41, "isotope": "17O", "quadrupole_coupling_size_MHz": 4.57, "highest_NQR_line_MHz": 1.33}, "O2": {"Vzz_1e21_V_per_m2": -6.88, "asymmetry": 0.26, "isotope": "17O", "quadrupole_coupling_size_MHz": 4.26, "highest_NQR_line_MHz": 1.26}}}, "ground_state": {"method": "r²SCAN+U", "program": "dft", "energy_above_hull_meV_per_atom": 43, "magnetic_order": "ferromagnetic"}, "notes_on_the_results": {"notes": ["By Löwdin's projections, Mn1's d orbitals hold 4.96 electrons, and dxy + dx²−y² − (dxz + dyz)/2 − dz² is 0.00, with z along the axis of Vzz; Mn2's d orbitals hold 5.19 electrons, and dxy + dx²−y² − (dxz + dyz)/2 − dz² is −0.01, with z along the axis of Vzz. These counts move charge from anions to cations, so they compare only between sites with like neighbours, and to about 0.03 electron. A positive imbalance makes Vzz more positive, but uneven p orbitals, which aren't counted, often outweigh it.", "The remaining notes are on the crystal's structure and ground state.", "The gap depends on the magnetic order: on the k-points of the final runs in r²SCAN+U, an order with opposed spins at +0.6 meV per Mn has a gap about 0.4 eV wider than the given order's."]}, "run_times": {"this_property": ["r²SCAN+U single point with electric field gradients (10 atoms, 8×8×8 k-mesh, spin-polarised): 23 s on 16 vCPUs (AMD EPYC).", "r²SCAN+U single point (10 atoms, 8×8×8 k-mesh, spin-polarised): 26 s on 16 vCPUs (AMD EPYC).", "Together these used 13 vCPU-minutes."]}}